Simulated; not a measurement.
{"property": "core-level binding energies and their shifts (XPS)", "surface": "bare Cu(100)", "species": "OH (hydroxyl radical), adsorbed whole. Its O is bonded to 4 Cu of the surface.", "structure_from": "r²SCAN+rVV10 in our DFT code relaxed it, after a search with a learned potential. It's the lowest structure found in which the adsorbate stays whole, and its reactions, which may lead lower, weren't searched for. In that functional it lies at -3.44 eV from the clean slab and the free adsorbate.", "series": ["Core levels after adsorption of OHx on bare Cu(100), changing the number of H", "Core levels after adsorption of the radicals CH3, NH2, OH and F on bare Cu(100), changing the element", "Core levels after adsorption of OH on bare Cu, changing the face"], "slab": "The slab was cut from the bulk crystal, with 4 atomic layers. The lowest 2 are held at the bulk's places. Here its cell has 64 Cu, O and H in all, on 1.01 nm², which makes 0.99 of the added species per nm².", "definition": "A binding energy is the energy that takes one electron out of that atom's core shell, with the other electrons relaxed and the nuclei held, as in the main line of an X-ray photoelectron spectrum (XPS). It counts from the Fermi level. For a shift from a gas, the clean face's work function is added. A shift is this line less the other, so that a positive one is a higher binding energy. Its initial-state part is the change in the depth of the shell's Kohn–Sham level without a hole, and its final-state part is the rest, which is negative where the hole is better screened. Satellites, multiplets and vibrations are left out.", "method": "Plane-wave PAW DFT in VASP 6.6.1, in r²SCAN, RPBE and PBEsol, all on that one structure, with a cutoff of 450 eV, real-space projectors, Gaussian smearing of 0.15 eV, a shifted 4×4 mesh, and the Coulomb kernel cut off across the vacuum. The PAW files are Cu, O and H. Each energy is the difference of two self-consistent total energies, with and without the hole (ΔSCF). The hole is spherical and has no spin, and the rest of the core is frozen. The runs have no spin. The electron goes to the Fermi level. Our own classical correction, for a charge and its mirror image with the calculated dipole, takes out the repulsion of the hole's periodic images. Charges are Bader's, from critic2, and count the hole's own. They're only a rough guide to a shift, since a hole makes its atom's basin swell, and the border between two atoms of one element moves easily. So a species' gain of Bader electrons overstates what the hole draws from the slab, most of all where its atom is bonded to the surface. A bond here is a distance within about 0.4 Å of the sum of two covalent radii.", "scale": "The calculation gives only differences, so each functional is made to match one measured line of each element, which no shift depends on: O 1s at 539.9 eV in H2O gas (as given by Ozaki et al., 2016); Cu 2p3/2 at 932.7 eV from the Fermi level in copper (as given by the X-Ray Data Booklet).", "known_errors": "Our lab check was on faces of metals, clean and with atoms or small molecules. r²SCAN missed 19 measured shifts of the substrate's own top atoms by 0.07 eV on average, or 20% of their mean size (RPBE by 0.06 eV and PBEsol by 0.06 eV), and by 0.1 at most, and had the right sign in 15 of the 15 of 0.2 eV or more. It missed 34 binding energies by 0.20 eV on average, or 0.05% (RPBE by 0.26 eV and PBEsol by 0.27 eV), and by 0.7 at most. In a change of those from one species or surface to another it missed by 0.29 eV, or 23% of the changes' mean size. That met our own marks. On the molecules by which we chose the PAW files, r²SCAN's shifts differed on average from those of all-electron PySCF, whose whole core relaxes, by 0.03 eV for O (2%; 8 molecules; 0.05 eV in the final-state part alone) and 0.09 eV for Cu (16%; 3 molecules; 0.10 eV in the final-state part alone). In tests on Al, Cu or Ru, a line moved by 0.02 eV on average and 0.07 at most with the holes twice as far apart, at the same coverage (6 holes, in PBEsol); by 0.01 eV on average and 0.02 at most with a finer k-mesh (6 holes, in PBEsol); by 0.04 eV on average and 0.14 at most with a cutoff of 600 eV and exact projectors (6 holes, in r²SCAN). At the top of a tall species the holes' distance moved one by 0.11 eV. No thicker slab of a metal was tested. No shift of a surface species from a free molecule was checked against measurements, and such a one also has the error of the face's vacuum level. The lines are for this coverage, and include the field of the species in the other cells. In three PBEsol tests outside metals, a quarter of the coverage moved a line by 0.14 to 0.37 eV, or 14 to 27% of the species' change to the vacuum level. A line also depends on its structure: bonds 0.02 Å shorter moved one molecule's Hf 4f by 0.22 eV.", "substrate": {"about": "Its own lines are of a hole in a supercell of 64 atoms of the bulk crystal, at the slab's calculated lattice. The scales' crystals have lattices of their own, so even a pure metal's line can differ a little from the one that sets its scale.", "binding_energy_eV": {"Cu 2p3/2": {"r²SCAN": 932.8, "RPBE": 932.81, "PBEsol": 932.81}}, "clean_face's_work_function_eV": {"r²SCAN": 4.59, "RPBE": 4.37, "PBEsol": 4.68}, "work_function_with_the_species_in_r²SCAN_eV": 4.21}, "lines": [{"line": "O 1s", "atom": "O1", "which_is": "O in OH, bonded to H, and to 4 Cu of the surface", "atoms_like_it_with_itself": 1, "bond_lengths_ang": {"H": [0.97], "surface Cu": [2.14, 2.14, 2.14, 2.14]}, "height_over_the_clean_face's_outermost_heavy_atom_ang": 1.2, "binding_energy_eV": {"r²SCAN": 531.4, "RPBE": 531.39, "PBEsol": 531.51}, "shifts": [{"from": "free H2O's O bonded to 2 H", "eV": {"r²SCAN": -3.91, "RPBE": -4.14, "PBEsol": -3.71}, "initial-state_part_in_r²SCAN_eV": 1.22, "final-state_part_in_r²SCAN_eV": -5.13}], "in_r²SCAN": {"bader_charge_without_and_with_the_hole_e": [-1.27, -0.9], "species'_gain_of_bader_electrons_with_the_hole": 0.46, "correction_for_the_hole's_images_already_included_eV": 0.0}}, {"line": "Cu 2p3/2", "atom": "Cu2", "which_is": "surface Cu bonded to 8 Cu, and to O of the species", "atoms_like_it_with_itself": 4, "bond_lengths_ang": {"Cu": "2.47 to 2.60", "species O": [2.14]}, "height_over_the_clean_face's_outermost_heavy_atom_ang": 0.1, "binding_energy_eV": {"r²SCAN": 932.38, "RPBE": 932.38, "PBEsol": 932.38}, "shifts": [{"from": "the substrate's own line", "eV": {"r²SCAN": -0.42, "RPBE": -0.43, "PBEsol": -0.43}, "initial-state_part_in_r²SCAN_eV": -0.68, "final-state_part_in_r²SCAN_eV": 0.26}], "in_r²SCAN": {"bader_charge_without_and_with_the_hole_e": [0.16, 0.63], "correction_for_the_hole's_images_already_included_eV": 0.0}}], "agreement_of_the_functionals": {"shifts_whose_sign_they_agree_on": 2, "shifts_whose_sign_they_disagree_on": 0, "their_mean_span": "0.22 eV, or 10% of the shifts' mean size"}, "clean_face's_top_atoms'_binding_energies_in_r²SCAN_eV": ["Cu bonded to 8 Cu, 0.0 Å deep: 932.43", "Cu bonded to 12 Cu, 1.7 Å deep: 932.76"], "structure": {"about": "In Å, with z along the outward normal. The atoms with lines are numbered, and the rest of the species and the slab's nearest atoms follow.", "cell_ang": [[10.07, 0.0, 0.0], [0.0, 10.07, 0.0], [0.0, 0.0, 18.0]], "atoms": ["O1 0.00 0.00 0.00", "Cu2 -1.30 -1.29 -1.10", "H 0.00 0.00 0.97", "Cu -1.30 1.29 -1.10", "Cu 1.29 -1.29 -1.10", "Cu 1.29 1.29 -1.10", "Cu -2.51 -2.50 -2.88", "Cu -1.26 -3.79 -1.17", "Cu -3.79 -1.26 -1.17", "Cu -2.50 0.00 -2.88", "Cu 0.00 -2.50 -2.88", "Cu 0.00 0.00 -2.95", "Cu -3.78 -3.77 -1.16", "Cu 1.26 -3.79 -1.17", "Cu -3.79 1.26 -1.17", "Cu -1.26 -1.26 -4.69"]}, "run_times": ["the ground state of a slab in VASP, in PBEsol and then RPBE and then r²SCAN (66 atoms): 1,750 s on 16 vCPUs (AMD EPYC).", "a core hole of a slab in VASP, in PBEsol and then RPBE and then r²SCAN, 2 runs (66 atoms): 1,427 to 1,737 s each on 16 vCPUs (AMD EPYC)."]}